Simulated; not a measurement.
{"formula": "MnPt2O6", "space_group": "P-31m", "property": "orbital make-up of the electronic states", "method": {"name": "r²SCAN, with Löwdin's projections of the states", "program": "our DFT code", "known_error": "In our tests on 61 crystals, our DFT code and VASP agreed within 0.05 eV on a centre and 1 point on a share nine times in ten, but another choice of orbitals often changes a share by 10 to 60% of itself, and typically moves a centre by 0.1 eV, or by 0.3 for an early metal's d and 0.7 for a metal's p."}, "notes": ["Our DFT code projects the states on free atoms' orbitals, made orthogonal by Löwdin's method, and our own script averages over energy, so counts and shares are approximate.", "A shell's centre is the mean energy of the middle 80% of its filled states, over all its element's atoms, and its marks are the means around their 10% and 90% points. Its count includes its share of the bonds, so a formally empty shell has one too.", "What a shell has below the lowest energy that is counted, as in the 2s bands of N, O and F, is left out, so its count can be short.", "Energies are from the valence-band top, and states are counted down to −12 eV. A shell may have gaps between its marks, so its centre is a mean and needn't be a level. Weight in a distant band can pull a mark far out, and the centre too.", "The shares of the highest filled and the lowest empty state are means over any states that are degenerate with them. Those within 0.3 eV can differ, since a flatter band nearby can outweigh that state.", "The rest of the states lies in shells that aren't named, such as most elements' outer s, or in no orbital, as between the atoms. Most metals' empty p shells aren't projected on, so their neighbours' counts and shares take in part of that weight.", "These states are calculated without spin–orbit coupling, which would split Pt 5d.", "The remaining notes are on the crystal's structure and ground state.", "r²SCAN can choose the wrong magnetic order, or give one to a crystal that really has none."], "caution": "The crystal's structure or ground state is in some doubt; see the notes after the results.", "values": {"filled_shells": {"Mn 3d": {"electrons_per_atom": 4.9, "centre_eV": -3.77, "lower_mark_eV": -6.9, "upper_mark_eV": -1.2}, "Pt 5d": {"electrons_per_atom": 7.6, "centre_eV": -4.2, "lower_mark_eV": -7.5, "upper_mark_eV": -0.7}, "O 2p": {"electrons_per_atom": 4.9, "centre_eV": -4.2, "lower_mark_eV": -7.4, "upper_mark_eV": -0.8}}, "shares_within_0.3_eV_of_the_valence_band_top_percent": {"O 2p": 57, "Pt 5d": 35, "Mn 3d": 5, "the rest": 3}, "shares_within_0.3_eV_of_the_conduction_band_bottom_percent": {"Mn 3d": 45, "O 2p": 27, "Pt 5d": 18, "the rest": 10}, "shares_of_the_highest_filled_state_percent": {"O 2p": 57, "Pt 5d": 37, "Mn 3d": 4, "the rest": 2}, "shares_of_the_lowest_empty_state_percent": {"Mn 3d": 47, "Pt 5d": 22, "O 2p": 20, "the rest": 11}}, "structure": {"cell": {"a": 5.068, "c": 4.08}, "sites": [["Mn", "1a", 0, 0, 0], ["Pt", "2d", "1/3", "2/3", 0.5], ["O", "6k", 0.3317, 0, 0.24]], "relaxed_in": "r²SCAN", "starting_structure": "a calculated one from the Alexandria database"}, "ground_state": {"method": "r²SCAN", "program": "our DFT code", "energy_above_hull_meV_per_atom": 150, "magnetic_order": "antiferromagnetic"}, "notes_on_the_results": {"notes": ["The remaining notes are on the crystal's structure and ground state.", "A non-collinear magnetic order, of which none was calculated, is likely to be lower.", "Without a U, the gap in r²SCAN of a compound with moments on an open d shell can be several times too narrow."]}, "run_times": {"this_property": ["Our DFT code, r²SCAN single point with density of states (18 atoms, 175 k-points, 1,300-point k-mesh for the density of states, spin-polarised): 44 s on 16 vCPUs (AMD EPYC)."]}}